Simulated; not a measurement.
{"formula": "C24H32Cl4N8O2Pt", "space_group": "P-1", "property": "effective masses", "method": {"name": "r²SCAN+rVV10 without spin–orbit coupling or phonons, as the bare bands' conductivity masses, averaged over each edge's carriers at 300 K", "program": "The DFT code and BoltzTraP2 26.3.1"}, "notes": ["A carrier's mass is the harmonic mean over directions.", "The distance to the next band is the least at one k-point, among the states within 0.1 eV of the edge.", "A density-of-states mass gives the effective density of states at 300 K, and can lie under the conductivity mass where a band isn't parabolic.", "Spin–orbit coupling on its heavy atoms can change the masses markedly.", "Values are capped at 50 mₑ. A heavier mass is only rough, and the interpolation's noise can make it far too light.", "Coordinates of k are in the reciprocal axes of the conventional cell."], "caution": "The crystal's structure or ground state is in some doubt; see the notes after the results.", "structure": {"cell": {"a": 9.23, "b": 9.473, "c": 10.091, "alpha": 66.12, "beta": 67.99, "gamma": 82.48}, "sites": [["N", "2i", 0.155, 0.9501, 0.8223], ["N", "2i", 0.3025, 0.9574, 0.548], ["N", "2i", 0.435, 0.1656, 0.0209], ["N", "2i", 0.4471, 0.0569, 0.15], ["H", "2i", -0.0111, 0.5324, 0.3565], ["H", "2i", 0.0535, 0.0769, 0.3508], ["H", "2i", 0.1208, 0.7096, 0.6122], ["H", "2i", 0.1163, 0.548, 0.8981], ["H", "2i", 0.1642, 0.0341, 0.7167], ["H", "2i", 0.1587, 0.6918, 0.0494], ["H", "2i", 0.2119, 0.443, 0.0292], ["H", "2i", 0.2727, 0.5589, 0.2904], ["H", "2i", 0.3201, 0.5249, 0.8275], ["H", "2i", 0.3599, 0.6899, 0.9532], ["H", "2i", 0.3348, 0.2264, 0.0302], ["H", "2i", 0.4132, 0.707, 0.4464], ["H", "2i", 0.447, 0.3442, 0.2561], ["H", "2i", 0.4363, 0.1659, 0.7126], ["H", "2i", 0.4715, 0.1276, 0.9331], ["H", "2i", 0.4444, 0.2188, 0.52], ["Pt", "1a", 0, 0, 0], ["C", "2i", 0.0037, 0.3027, 0.3587], ["C", "2i", 0.0647, 0.4379, 0.3423], ["C", "2i", 0.1012, 0.1823, 0.3381], ["C", "2i", 0.2231, 0.5428, 0.9221], ["C", "2i", 0.2245, 0.4528, 0.3051], ["C", "2i", 0.2356, 0.8312, 0.813], ["C", "2i", 0.2461, 0.6879, 0.9432], ["C", "2i", 0.2617, 0.1965, 0.3013], ["C", "2i", 0.3225, 0.333, 0.2842], ["C", "2i", 0.3678, 0.0675, 0.2825], ["C", "2i", 0.3848, 0.9426, 0.4187], ["C", "2i", 0.4862, 0.8089, 0.4063], ["O", "2i", 0.3218, 0.8255, 0.6747], ["Cl", "2i", 0.1365, 0.234, 0.8909], ["Cl", "2i", 0.1434, 0.8941, 0.1646]], "relaxed_in": "r²SCAN+rVV10", "starting_structure": "a measured one from the Crystallography Open Database"}, "values": {"electron_mass_mₑ": "over 50", "electron_masses_by_direction_mₑ": {"at 4° from b": "over 50", "at 12° from a": "over 50", "at 3° from the normal to the ab plane": "over 50"}, "electron_density_of_states_mass_mₑ": 17, "effective_density_of_conduction_states_at_300_K_per_cm3": 1.7e+21, "conduction_bottom_at": "zone-boundary point k = (0.5, −0.5, 0)", "distance_to_the_next_conduction_band_eV": 0.76, "hole_mass_mₑ": "over 50", "hole_masses_by_direction_mₑ": {"at 8° from c": 34, "at 6° from the normal to the bc plane": "over 50", "at 5° from the normal to the ac plane": "over 50"}, "hole_density_of_states_mass_mₑ": 16, "effective_density_of_valence_states_at_300_K_per_cm3": 1.6e+21, "valence_top_at": "zone-boundary point k = (0, 0.5, 0.5)", "distance_to_the_next_valence_band_eV": 0.12}, "ground_state": {"method": "r²SCAN+rVV10", "program": "dft", "energy_above_hull_meV_per_atom": 295, "magnetic_order": "none"}, "notes_on_the_results": {"notes": ["The conduction band comes within 0.02 eV of its bottom at the zone-boundary point k = (0.5, 0.5, 0.5) too.", "Electrons, whose edge lies at the zone-boundary point k = (0.5, −0.5, 0): 74 mₑ at 4° from b, 300 at 12° from a and 1700 at 3° from the normal to the ab plane, with a harmonic mean of 170. Their band comes within 0.02 eV of that edge at the zone-boundary point k = (0.5, 0.5, 0.5), where the gap counts as direct. Their density-of-states mass, with all bands and valleys, is 16.8 mₑ. At the edge's own wavevector, the next band lies 0.78 eV higher. Among the states within 0.1 eV of the edge, that vertical distance falls to about 0.76 eV.", "The valence band comes within 0.02 eV of its top at the zone-boundary point k = (0.5, 0.5, 0.5) too.", "Holes, whose edge lies at the zone-boundary point k = (0, 0.5, 0.5): 33.9 mₑ at 8° from c, 120 at 6° from the normal to the bc plane and 330 at 5° from the normal to the ac plane, with a harmonic mean of 73. Their band comes within 0.02 eV of that edge at the zone-boundary point k = (0.5, 0.5, 0.5), where the gap counts as direct. Their density-of-states mass, with all bands and valleys, is 16.3 mₑ. At the edge's own wavevector, the next band lies 0.24 eV lower. Among the states within 0.1 eV of the edge, that vertical distance falls to about 0.12 eV.", "The remaining notes are on the crystal's structure and ground state.", "In our tests on crystals of molecules, so narrow a gap in r²SCAN+rVV10 was typically 25 to 40% narrower than HSE06's."], "on_the_method": {"known_error": "We have no test on crystals of molecules or on bands as narrow as its electrons' and holes', whose masses depend strongly on the functional, and whose real carriers often hop as small polarons."}}, "run_times": {"this_property": ["r²SCAN+rVV10 single point with band energies, 5 runs (71 atoms, 18 k-points): from 9 s (bands at 2 k-points) to 49 s (bands at 320 k-points) on 16 vCPUs (AMD EPYC), summing to 2.2 min.", "BoltzTraP2, band interpolation and Boltzmann transport (71 atoms, 3 bands, 42 irreducible k-points): 2 s on 4 vCPUs (Intel Xeon).", "Together these used 35 vCPU-minutes."]}}